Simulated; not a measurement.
{"formula": "ScPd2Pb", "space_group": "Fm-3m", "property": "electron–phonon coupling and superconductivity", "method": {"name": "An attempt at harmonic phonons and their coupling to the electrons by linear response in r²SCAN, without spin–orbit coupling", "program": "dft", "known_error": "In our tests, several metals that have been made had an imaginary phonon in PBEsol, and of the 48 that didn't, three had one in r²SCAN."}, "values": {"electron_phonon_coupling_lambda": null, "superconducting_temperature_K": null}, "structure": {"cell": {"a": 6.638}, "sites": [["Sc", "4a", 0, 0, 0], ["Pd", "8c", 0.25, 0.25, 0.25], ["Pb", "4b", 0.5, 0.5, 0.5]], "relaxed_in": "r²SCAN", "starting_structure": "a calculated one from the Materials Cloud three-dimensional crystals database, as copied in the data set Massive Atomic Diversity"}, "ground_state": {"method": "r²SCAN", "program": "dft", "energy_above_hull_meV_per_atom": 9, "magnetic_order": "none"}, "notes_on_the_results": {"notes": ["No value is given. In r²SCAN it has an imaginary harmonic phonon, of 2.7i meV at q = (0.67, 0.67, 0) in the reciprocal axes of the cell that is given. The crystal may distort, or be held by its atoms' own motion, or the functional may be wrong. A mode this small can also come from too few k-points. In that phonon, Pd has 73% of the atoms' mean square displacement and Pb 21%. Of the mean square motion between Pd and its nearest neighbours (Sc and Pb), 6% is along the bonds and the rest across them. Spin–orbit coupling is left out, which may matter with Pb."]}, "run_times": {"this_property": ["r²SCAN single point (4 atoms, 5×5×5 k-mesh): 4 s on 4 vCPUs (Intel Xeon).", "r²SCAN relaxation, 2 runs (4 atoms, 4 steps): 6 s (8×8×8 k-mesh) and 11 s (14×14×14 k-mesh) on 4 vCPUs (Intel Xeon).", "r²SCAN DFPT electron–phonon coupling with its ground state, Boltzmann resistivity and Eliashberg equations, stopped early after an imaginary phonon (4 atoms, 9×9×9 k-mesh, 3×3×3 q-mesh): 41 s on 16 vCPUs (AMD EPYC).", "Together these used 12 vCPU-minutes."]}}